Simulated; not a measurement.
{"formula": "Y3ScRu4", "space_group": "P4/mmm", "property": "optical response and colour of a metal", "method": {"name": "r²SCAN", "program": "dft", "known_error": "In our tests on 21 metals, its reflectance near 633 nm missed the measured one by 4 percentage points in the median, but by 19 to 28 in copper, TiN and AuAl₂, and in an earlier test by 38 in VN."}, "notes": ["The spectrum is that of independent particles, without local fields or spin–orbit coupling. The free electrons' damping isn't calculated, but taken as 0.1 eV. The transitions between bands are smeared by 0.1 eV, and their lifetimes, which would smooth peaks and dips, are left out.", "A reflectance is a flat surface's at normal incidence, and the colour is that of its mirror reflection in daylight. They and ε are means over polarisations. The film is free-standing and has that mean ε, and the sunlight is AM1.5G. The sphere is far smaller than the wavelength, and a value for a range is a mean over photon energy. The dip is the lowest clear local minimum from 390 to 750 nm, and its place is only rough.", "The lowest plasmon is taken as the first energy at which ε₁ rises through zero with an ε₂ under 2, or under 5 if that zero is sharp. The strongest peak of energy loss can lie far higher. Over 8 eV ε₁ often grazes zero, so the plasmon can be many eV wide, and another zero could have counted. Its energy hasn't been tested against measurement."], "structure": {"cell": {"a": 3.34, "c": 13.397}, "sites": [["Y", "1a", 0, 0, 0], ["Y", "2g", 0, 0, 0.256], ["Sc", "1b", 0, 0, 0.5], ["Ru", "2h", 0.5, 0.5, 0.1281], ["Ru", "2h", 0.5, 0.5, 0.3854]], "relaxed_in": "r²SCAN", "starting_structure": "a calculated one from the Alexandria database"}, "values": {"unscreened_plasma_energy_of_free_electrons_eV": 6.47, "least_unscreened_plasma_energy_over_polarisations_eV": 5.7, "polarisation_of_plasmon_and_onset": "across c", "lowest_plasmon_eV": 10.91, "interband_onset_eV": null, "reflectance_percent": {"450 nm": 36, "550 nm": 43, "633 nm": 43, "650 nm": 43}, "permittivity_at_633_nm": {"ε1": 0.67, "ε2": 11}, "dip_in_reflectance": {"wavelength_nm": 430, "reflectance_percent": 34}, "interband_ε2": {"0.5 eV": 33, "0.75 eV": 13, "1 eV": 6.0, "1.25 eV": 8.0, "1.5 eV": 8.6, "2 eV": 11, "3 eV": 9.4, "5 eV": 11}, "colour_CIELAB": {"L*": 71, "a*": -1, "b*": 8, "C*": 8}, "sunlight_absorbed_by_an_opaque_piece_percent": 40, "daylight_through_a_10_nm_film_percent": 37, "width_of_hyperbolic_range_eV": 0.0, "absorption_of_a_small_sphere_in_water_um2_per_um3": {"400 to 700 nm": 18, "700 to 1350 nm": 8.7}, "mean_interband_ε2_from_800_to_2500_nm": 11}, "ground_state": {"method": "r²SCAN", "program": "dft", "energy_above_hull_meV_per_atom": 48, "magnetic_order": "none"}, "notes_on_the_results": {"notes": ["The free electrons' plasma energy is 6.47 eV (6.8 across c and 5.7 along c). The plasmon is given for light polarised across c, where the crystal conducts best. That polarisation's ε₁ first rises through zero at 1.86 eV, but with an ε₂ of 10 that is too damped to count as a plasmon. The lowest zero that is sharp, or has little loss, is the plasmon at 10.91 eV.", "Up to 8 eV, the mean ε₂ of the transitions between bands has local peaks of 11 at 2.1 eV and 21 at 4.0 eV. For light polarised across c, the ε₂ of the transitions between bands is already over 1 at 0.3 eV, the lowest energy that is looked at, so no onset is given. A clear window, in which it stays under 1 just above the plasmon, is looked for only where the plasmon lies under 5 eV.", "At 633 nm, depending on the polarisation, it reflects 43% across c and 45% along c, a contrast of 2 points.", "Between 0.5 and 5 eV, a small sphere of it in water absorbs with its most prominent peak at 2.64 eV, where its cross-section for each volume is 20 μm² per μm³ and ε is 2.8 + 9.8i for the polarisation that absorbs most. By 5 eV that cross-section has risen further, to 49. The sphere's plasmon needs ε₁ near −3.5 and a small ε₂.", "From 2.01 eV to 2.18 eV, ε₁ is negative for one polarisation and positive for another, and that is the widest of several such stretches. But to count as hyperbolic it has to be larger in size than ε₂ in both, and no such range is 0.05 eV wide. Within that stretch it comes nearest at 2.12 eV, where ε is 0.79 + 12i across c and −0.16 + 12i along c."]}, "run_times": {"this_property": ["r²SCAN single point with independent-particle optics (8 atoms, 392 k-points, 140 bands, k·p interpolation between the k-points): 1.9 min on 4 vCPUs (AMD EPYC)."]}}